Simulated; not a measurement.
{"case": "Se in place of Si at the interface of TiSi(111) on Si(001)", "method": "The results below are calculated by density functional theory, and not measured. Each follows the name of its functional. The learned potential PET-MAD relaxed 305 starting structures. From its lowest, undistorted sites and displacements of the best, r²SCAN in our DFT code (PAW, 500 eV, Gaussian smearing of 0.1 eV) relaxed 22 to 0.02 eV/Å on a shifted 3×2 k-mesh, and gave the listed sites' values on 6×4. The slab has a dipole correction. Its two ends are held, at the distance that PET-MAD's relaxation or else the clean cell gave, unless r²SCAN's stress across it was over 0.3 GPa and so reset that. HSE06, also in our DFT code, ran on the whole cell at r²SCAN's structures. Its value is its difference from r²SCAN on 3×2, added to r²SCAN's. Taking that on 2×1 instead moves the energies and shifts that are given by up to 0.04 eV. For 4 of HSE06's sites our DFT code warned that a state with a gap or unpaired electrons might lie lower, which wasn't pursued. Band edges are the bulk crystal's in the same functional, placed in the cell by the potential at its atoms. For the lower density, only each region's lowest site, and any undistorted rival of a distorted one, were relaxed again by r²SCAN in a wider cell, with spin where they had it and values on 2×3. The meshes leave a change of under about 0.03 eV between the densities unresolved. A site has spin only where a moment is given. Nothing has spin–orbit coupling.", "check_against_measurements": "This method failed its check against measurements: r²SCAN missed 14 segregation and partition energies at silicides and germanides by 0.46 eV (root mean square), against 0.28 eV for guessing zero, though nearly all of those rest on one study each and about half weren't at equilibrium. Its shifts at the lowest site missed 22 measured changes in the effective barrier, mostly at unknown densities of dopant, by 0.26 eV, against 0.29 eV for guessing no change, and had the right sign for only 11 of the 15 that were 0.1 eV or more. No measurement tested the segregation energy from the semiconductor's interior, which site is lowest, the barriers themselves, or any value in HSE06 or at the lower density.", "numerical_checks": "In 24 cases at contacts, r²SCAN single points in VASP came within 0.08 eV of our DFT code's for one segregation energy each and any shift, and a finer k-mesh moved those by up to 0.04 eV. A longer search found no lower site for that energy but for a form of Se in Si that only a dense sheet can take. A slab thinner by a fifth moved four dopants' energies at one contact by up to 0.07 eV from the semiconductor's interior and 0.13 eV from the metal's.", "limits": "This is one ordered interface at 0 K, with one dopant atom in each cell. It has no steps, dislocations, vacancies, clusters or second phases, which can dominate a real sample, and nothing tests whether so much of the dopant would dissolve.", "interface": "Calculated figures here are r²SCAN's, unless another method is named. TiSi (FeB type, space group Pnma, with a = 6.51, b = 3.63 and c = 4.99 Å before straining) is laid with its (111) face on Si(001), and its [1 0 −1] direction along the semiconductor's [1 0 0]. The semiconductor has r²SCAN's own lattice, and the contact is strained to fit it, by −0.3% along that direction and +1.3% across it, with a shear strain of 2.8%. This orientation was picked because it fits a small cell, and needn't be the one in which a real film grows. The Si ends in a plane of 6 Si, with 1 bond between those atoms. The next plane has 3 Si, and the one over it 4 Ti and 2 Si. The bonds from the semiconductor to the contact, up to 1.2 times the sum of the covalent radii, are 14 Si–Ti of 2.57 to 3.15 Å and 7 Si–Si of 2.34 to 2.54 Å. The slab has 29 Å of the semiconductor under 16 Å of the contact. The contact's far face is held on the strained crystal's sites, and is bare. Hydrogen closes every bond of the semiconductor's far face. The learned potential PET-MAD searched over where each crystal ends and how the two lie, with single atoms of Ti and Si added or removed, and r²SCAN relaxed 10 of its lowest structures. The lowest of those was taken. Short anneals with that potential then found no lower arrangement of the same atoms. The search may have missed a lower structure, and kept only abrupt ones, so any mixing or further reaction of the two crystals is left out. The structure wasn't compared with a measured one.", "definitions": "The segregation energy is that of the cell with Se on the lowest site found at the interface, less that with it on the lowest found in one side's interior, both in place of Si. It is negative where the dopant prefers the interface, which reaches from about 3.9 Å under the boundary to 3.5 Å over it. The boundary is the height at which Si, below, meets TiSi. The energies in sites count from that lowest site at the interface. Every cell is neutral and has one dopant, so in an interior too the dopants form a sheet. Its carriers can pass to the other side, 1 to 2 nm away, so that reference isn't a bulk crystal's at a set Fermi level. The shift is the doped cell's barrier for electrons less the clean cell's, from the electrostatic potential at the deep atoms of each side, so that it includes any band bending in the first 1 to 2 nm. The barrier for holes changes by as much the other way. A barrier lies between the Fermi level and a band edge of bulk Si, and is negative where the Fermi level is in that band. Se was also tried in place of Ti or as an interstitial, with DFT only where the potential put that near the lowest. Sites that replace different atoms are compared at the chemical potentials that the crystals Si and TiSi set.", "warnings": ["Some of these results are doubtful; see the notes after them."], "dopant_density_in_1e14_per_cm2": 1.12, "segregation_energy_eV": {"from the interior of Si": {"r2SCAN": -2.56, "HSE06": -2.6}, "from the interior of TiSi": {"r2SCAN": -1.97, "HSE06": -1.98}}, "electron_barrier_shift_eV": {"r2SCAN": 0.12, "HSE06": 0.14}, "lowest_site_at_the_interface": {"relaxed_in": "r2SCAN", "place": "the interface", "sort": "in place of Si", "height_over_the_boundary_A": 0.0, "neighbours": "1 Si at 2.36 Å and 3 Ti at 2.49 to 2.74 Å", "replaces_atom": 114, "moved_off_that_site_A": 2.1, "largest_move_of_another_atom_A": 0.8}, "partition_energy_eV": {"inside TiSi less inside Si": {"r2SCAN": -0.59, "HSE06": -0.62}}, "barriers_eV": {"r2SCAN": {"clean": {"for electrons": 0.38, "for holes": 0.4}, "doped": {"for electrons": 0.5, "for holes": 0.28}}, "HSE06": {"clean": {"for electrons": 0.52, "for holes": 0.63}, "doped": {"for electrons": 0.66, "for holes": 0.49}}}, "at_a_lower_density_in_r2SCAN": {"dopant_density_in_1e14_per_cm2": 0.56, "segregation_energy_eV": {"from the interior of Si": -2.63, "from the interior of TiSi": -1.96}, "electron_barrier_shift_eV": 0.05, "neighbours_at_the_interface": "1 Si at 2.38 Å and 3 Ti at 2.49 to 2.79 Å"}, "sites": [{"relaxed_in": "r2SCAN", "place": "the interior of Si", "sort": "in place of Si", "height_over_the_boundary_A": -14.1, "neighbours": "4 Si at 2.49 to 2.62 Å", "replaces_atom": 64, "counts_as_the_interface": false, "energy_eV": {"r2SCAN": 2.56, "HSE06": 2.6}, "raises_the_upper_ends_levels_against_the_lowers_by_eV": {"r2SCAN": 0.45}}, {"relaxed_in": "r2SCAN", "place": "the seventh atomic layer of Si", "sort": "in place of Si", "height_over_the_boundary_A": -8.6, "neighbours": "4 Si at 2.48 to 2.65 Å", "replaces_atom": 84, "counts_as_the_interface": false, "energy_eV": {"r2SCAN": 2.48}, "raises_the_upper_ends_levels_against_the_lowers_by_eV": {"r2SCAN": 0.39}}, {"relaxed_in": "r2SCAN", "place": "the third atomic layer of Si", "sort": "in place of Si", "height_over_the_boundary_A": -3.2, "neighbours": "3 Si at 2.43 to 2.45 Å", "replaces_atom": 118, "largest_move_of_another_atom_A": 1.3, "counts_as_the_interface": true, "energy_eV": {"r2SCAN": 1.42, "HSE06": 1.29}, "electron_barrier_shift_eV": {"r2SCAN": -0.35, "HSE06": -0.45}}, {"relaxed_in": "r2SCAN", "place": "the first atomic layer of Si", "sort": "in place of Si", "height_over_the_boundary_A": -0.8, "neighbours": "3 Si at 2.40 to 3.03 Å and 2 Ti at 2.70 to 3.19 Å", "replaces_atom": 132, "moved_off_that_site_A": 0.4, "counts_as_the_interface": true, "energy_eV": {"r2SCAN": 0.99}, "electron_barrier_shift_eV": {"r2SCAN": -0.1}}, {"relaxed_in": "r2SCAN", "place": "the interface", "sort": "in place of Si", "height_over_the_boundary_A": 0.0, "neighbours": "1 Si at 2.36 Å and 3 Ti at 2.49 to 2.74 Å", "replaces_atom": 114, "moved_off_that_site_A": 2.1, "largest_move_of_another_atom_A": 0.8, "counts_as_the_interface": true, "energy_eV": {"r2SCAN": 0.0, "HSE06": 0.0}, "electron_barrier_shift_eV": {"r2SCAN": 0.12, "HSE06": 0.14}}, {"relaxed_in": "r2SCAN", "place": "the second atomic layer of TiSi", "sort": "in place of Si", "height_over_the_boundary_A": 1.4, "neighbours": "1 Si at 2.48 Å and 5 Ti at 2.51 to 2.84 Å", "replaces_atom": 165, "counts_as_the_interface": true, "energy_eV": {"r2SCAN": 0.7}, "electron_barrier_shift_eV": {"r2SCAN": -0.03}}, {"relaxed_in": "r2SCAN", "place": "the interior of TiSi", "sort": "in place of Si", "height_over_the_boundary_A": 7.4, "neighbours": "7 Ti at 2.50 to 2.77 Å and 2 Si at 2.56 to 2.63 Å", "replaces_atom": 218, "counts_as_the_interface": false, "energy_eV": {"r2SCAN": 2.04}}, {"relaxed_in": "r2SCAN", "place": "the interior of TiSi", "sort": "in place of Si", "height_over_the_boundary_A": 8.3, "neighbours": "7 Ti at 2.51 to 2.91 Å and 2 Si at 2.62 to 2.63 Å", "replaces_atom": 181, "counts_as_the_interface": false, "energy_eV": {"r2SCAN": 1.97, "HSE06": 1.98}}], "change_in_an_electrons_potential_energy": {"about": "In r²SCAN, with the dopant on that lowest site: the median over the other atoms in slices of 4 Å, against the deep atoms of Si.", "height_over_the_boundary_A": [-29, -26, -22, -18, -14, -10, -6, -2, 2, 6, 10, 14, 16], "eV": [0.0, 0.0, 0.0, 0.0, 0.0, 0.0, 0.0, -0.01, -0.09, -0.11, -0.12, -0.13, -0.13]}, "structures": {"about": "Cartesian positions in Å, both relaxed in r²SCAN. The doped one has the lowest site at the interface, and began from PET-MAD's relaxed structure. Atoms count from 1.", "cell": [[-7.6993, 0.0, 0.0], [-3.8496, -11.5489, 0.0], [0.0, 0.0, 59.9851]], "boundary_z": 36.85, "held_atoms": [1, 2, 9, 10, 17, 18, 25, 26, 33, 34, 41, 42, 49, 50, 51, 52, 53, 54, 55, 56, 57, 58, 59, 60, 201, 202, 203, 204, 205, 206, 208, 209, 235, 236, 237, 238, 239, 240, 242, 243], "clean": ["Si -3.858 -9.931 7.873", "Si -5.783 -1.884 9.159", "Si -9.633 -11.512 10.518", "Si -3.859 -3.852 11.878", "Si -3.859 -1.927 13.238", "Si -1.934 -5.774 14.599", "Si -1.934 -3.849 15.960", "Si -7.708 -7.699 17.322", "Si -3.858 -6.081 7.873", "Si -9.633 -9.583 9.159", "Si -9.633 -7.663 10.518", "Si -3.859 -0.001 11.878", "Si -7.708 -9.625 13.238", "Si -1.934 -1.924 14.599", "Si -5.784 -11.548 15.958", "Si -7.708 -3.849 17.321", "Si -7.708 -9.932 7.874", "Si -1.934 -1.884 9.160", "Si -5.783 -11.512 10.518", "Si -7.708 -3.851 11.878", "Si -7.708 -1.927 13.238", "Si -5.784 -5.774 14.599", "Si -5.784 -3.849 15.959", "Si -3.859 -7.699 17.322", "Si -7.708 -6.081 7.873", "Si -5.783 -9.584 9.159", "Si -5.783 -7.663 10.518", "Si -0.009 -0.001 11.878", "Si -3.859 -9.625 13.238", "Si -5.783 -1.924 14.598", "Si -9.633 -11.548 15.958", "Si -3.859 -3.849 17.321", "Si -7.708 -2.232 7.874", "Si -5.783 -5.734 9.159", "Si -5.783 -3.814 10.518", "Si -3.859 -7.701 11.877", "Si -3.859 -5.776 13.238", "Si -9.633 -9.622 14.599", "Si -9.633 -7.698 15.961", "Si -7.709 -11.548 17.319", "Si -3.858 -2.232 7.874", "Si -1.933 -5.734 9.159", "Si -1.934 -3.813 10.518", "Si -7.708 -7.701 11.877", "Si -7.708 -5.776 13.238", "Si -5.784 -9.622 14.599", "Si -5.784 -7.698 15.960", "Si -3.859 -11.548 17.318", "H -3.858 -11.405 7.670", "H -3.859 -9.365 6.500", "H -3.858 -5.515 6.500", "H -3.858 -7.554 7.671", "H -7.708 -9.365 6.501", "H -7.708 -11.405 7.671", "H -7.708 -7.554 7.670", "H -7.708 -5.514 6.500", "H -7.708 -3.705 7.672", "H -7.708 -1.666 6.501", "H -3.858 -1.666 6.501", "H -3.858 -3.705 7.672", "Si -7.708 -5.774 18.683", "Si -5.784 -9.627 20.043", "Si -5.783 -7.702 21.402", "Si -0.009 -0.003 22.768", "Si -3.858 -9.627 24.128", "Si -5.785 -1.927 25.503", "Si -5.781 -0.001 26.867", "Si -3.852 -3.879 28.206", "Si -7.708 -1.923 18.679", "Si -5.783 -5.774 20.045", "Si -5.784 -3.845 21.402", "Si -3.859 -7.702 22.764", "Si -3.860 -5.769 24.112", "Si -9.632 -9.630 25.491", "Si -9.638 -7.693 26.830", "Si -7.702 -11.546 28.231", "Si -3.859 -5.773 18.683", "Si -9.634 -9.626 20.043", "Si -9.633 -7.701 21.402", "Si -3.860 -0.003 22.767", "Si -7.709 -9.627 24.127", "Si -1.935 -1.923 25.498", "Si -5.781 -11.544 26.862", "Si -7.721 -3.861 28.213", "Si -3.859 -1.923 18.679", "Si -1.934 -5.773 20.044", "Si -1.934 -3.844 21.401", "Si -7.708 -7.703 22.762", "Si -7.708 -5.773 24.112", "Si -5.784 -9.626 25.488", "Si -5.784 -7.685 26.825", "Si -3.857 -11.543 28.232", "Si -7.709 -9.625 18.682", "Si -1.934 -1.922 20.039", "Si -1.934 -0.002 21.406", "Si -7.709 -3.843 22.763", "Si -7.708 -1.925 24.136", "Si -5.784 -5.766 25.470", "Si -5.787 -3.861 26.856", "Si -3.865 -7.692 28.187", "Si -3.859 -9.625 18.681", "Si -5.784 -1.923 20.040", "Si -5.785 -0.001 21.405", "Si -3.859 -3.842 22.761", "Si -3.861 -1.923 24.135", "Si -1.934 -5.775 25.467", "Si -1.935 -3.863 26.839", "Si -7.708 -7.675 28.177", "Si -3.834 -1.960 29.558", "Si -1.946 -5.809 30.969", "Si -1.917 -3.900 32.336", "Si -7.688 -7.703 33.789", "Si -7.536 -5.810 35.227", "Si -4.627 -9.305 37.504", "Si -7.704 -9.576 29.544", "Si -1.930 -1.958 30.955", "Si -5.820 -11.521 32.233", "Si -7.665 -3.937 33.686", "Si -7.725 -1.875 34.763", "Si -5.546 -5.709 36.749", "Si -7.713 -1.939 29.573", "Si -5.799 -5.791 30.933", "Si -5.770 -3.879 32.291", "Si -3.909 -7.658 33.743", "Si -3.757 -5.735 35.166", "Si -9.731 -9.607 36.410", "Si -3.865 -9.591 29.568", "Si -5.763 -1.968 30.894", "Si -9.607 -11.525 32.125", "Si -3.862 -3.886 33.678", "Si -3.902 -1.893 34.922", "Si -1.785 -5.181 36.422", "Si -3.862 -5.800 29.585", "Si -9.621 -9.547 30.902", "Si -9.637 -7.700 32.403", "Si -7.779 -11.535 33.571", "Si -7.758 -9.695 35.081", "Si -1.911 -1.661 36.153", "Si -7.728 -5.784 29.582", "Si -5.798 -9.578 30.922", "Si -5.808 -7.680 32.344", "Si -11.512 -11.526 33.430", "Si -3.900 -9.708 34.920", "Si -5.879 -1.820 36.225", "Si -10.914 -11.506 37.156", "Ti -4.500 -7.218 38.788", "Ti -10.299 -9.972 39.094", "Ti -1.637 -0.213 38.438", "Ti -7.243 -9.142 38.001", "Si -5.168 -9.632 39.776", "Si -9.566 -7.716 37.968", "Si -8.085 -11.374 38.860", "Ti -6.217 -5.627 41.394", "Ti -4.461 -8.285 41.789", "Ti -7.342 -10.124 41.067", "Ti -9.154 -7.418 40.612", "Si -3.677 -6.067 40.881", "Si -6.653 -7.752 40.055", "Si -9.891 -9.631 41.631", "Ti -6.252 -1.584 38.875", "Ti -4.589 -4.208 39.148", "Ti -7.573 -6.041 38.372", "Ti -1.547 -3.304 38.162", "Si -7.106 -3.908 39.760", "Si -3.768 -2.017 38.203", "Si -6.699 -3.687 37.422", "Si -2.442 -5.573 38.844", "Ti -4.274 -11.388 41.417", "Ti -6.360 -2.520 41.804", "Ti -1.608 -4.359 41.050", "Ti -3.332 -1.653 40.736", "Si -5.553 -0.270 40.892", "Si -0.796 -1.966 40.119", "Si -4.127 -3.877 41.646", "Si -5.817 -10.706 36.060", "Si -7.009 -7.982 42.409", "Ti -8.041 -3.951 44.092", "Ti -6.277 -6.632 44.466", "Ti -9.178 -8.443 43.778", "Ti -3.259 -5.760 43.397", "Si -8.807 -6.306 45.092", "Si -5.502 -4.405 43.543", "Si -8.435 -6.089 42.733", "Si -4.030 -7.981 44.320", "Ti -2.165 -2.271 46.767", "Ti -8.088 -4.965 47.145", "Ti -3.293 -6.780 46.456", "Ti -5.072 -4.099 46.066", "Si -2.927 -4.641 47.770", "Si -7.316 -2.735 46.230", "Si -2.535 -4.412 45.436", "Si -5.842 -6.319 47.005", "Ti -3.985 -0.604 49.421", "Ti -2.210 -3.310 49.804", "Ti -5.107 -5.107 49.157", "Ti -6.876 -2.434 48.763", "Si -4.719 -2.963 50.497", "Si -1.430 -1.076 48.913", "Si -4.356 -2.752 48.125", "Si -7.660 -4.658 49.681", "Ti -9.635 -10.484 52.133", "Ti -4.007 -1.614 52.528", "Ti -6.910 -3.435 51.829", "Ti -0.989 -0.756 51.433", "Si -6.541 -1.296 53.156", "Si -7.087 -10.945 51.591", "Si -6.147 -1.068 50.814", "Si -1.759 -2.974 52.371", "Si -4.125 -10.956 53.485", "Si -1.207 -2.220 42.437", "Ti -6.129 -9.712 44.083", "Ti -0.489 -0.851 44.480", "Ti -3.399 -2.672 43.774", "Ti -9.024 -11.529 43.401", "Si -3.029 -0.530 45.101", "Si -3.569 -10.170 43.543", "Si -2.627 -0.305 42.766", "Si -5.946 -2.209 44.328", "Ti -7.948 -8.043 46.763", "Ti -6.158 -10.738 47.150", "Ti -5.216 -1.004 46.460", "Ti -10.848 -9.870 46.065", "Si -8.703 -10.412 47.772", "Si -5.394 -8.511 46.228", "Si -8.310 -10.184 45.439", "Si -7.762 -0.543 47.011", "Ti -9.760 -6.379 49.422", "Ti -7.983 -9.082 49.804", "Ti -10.882 -10.882 49.160", "Ti -4.953 -8.207 48.763", "Si -10.494 -8.737 50.497", "Si -7.205 -6.851 48.911", "Si -10.134 -8.525 48.124", "Si -5.734 -10.431 49.683", "Ti -3.860 -4.710 52.133", "Ti -9.781 -7.388 52.528", "Ti -4.986 -9.209 51.829", "Ti -6.764 -6.531 51.433", "Si -4.616 -7.071 53.156", "Si -9.012 -5.170 51.591", "Si -4.222 -6.841 50.812", "Si -7.533 -8.748 52.371", "Si -6.050 -5.181 53.485"], "doped": ["Si -3.858 -9.931 7.656", "Si -5.783 -1.884 8.943", "Si -9.645 -11.509 10.303", "Si -3.874 -3.835 11.666", "Si -3.883 -1.906 13.027", "Si -1.962 -5.743 14.390", "Si -1.972 -3.814 15.752", "Si -7.749 -7.655 17.117", "Si -3.858 -6.081 7.657", "Si -9.633 -9.583 8.942", "Si -9.645 -7.659 10.303", "Si -3.874 0.016 11.665", "Si -7.733 -9.605 13.027", "Si -1.962 -1.893 14.389", "Si -5.821 -11.514 15.752", "Si -7.749 -3.804 17.114", "Si -7.708 -9.932 7.657", "Si -1.934 -1.884 8.943", "Si -5.795 -11.509 10.303", "Si -7.723 -3.834 11.665", "Si -7.733 -1.906 13.027", "Si -5.811 -5.743 14.390", "Si -5.821 -3.814 15.752", "Si -3.900 -7.654 17.117", "Si -7.708 -6.081 7.656", "Si -5.783 -9.583 8.942", "Si -5.795 -7.659 10.303", "Si -0.024 0.016 11.665", "Si -3.883 -9.605 13.027", "Si -5.811 -1.893 14.389", "Si -9.671 -11.514 15.752", "Si -3.900 -3.804 17.115", "Si -7.708 -2.232 7.658", "Si -5.783 -5.734 8.942", "Si -5.795 -3.810 10.304", "Si -3.874 -7.684 11.665", "Si -3.883 -5.756 13.028", "Si -9.661 -9.592 14.390", "Si -9.671 -7.664 15.754", "Si -7.749 -11.504 17.115", "Si -3.858 -2.232 7.657", "Si -1.933 -5.733 8.942", "Si -1.946 -3.810 10.304", "Si -7.723 -7.684 11.665", "Si -7.733 -5.756 13.028", "Si -5.811 -9.592 14.390", "Si -5.821 -7.664 15.754", "Si -3.900 -11.504 17.114", "H -3.858 -11.404 7.453", "H -3.859 -9.365 6.283", "H -3.858 -5.515 6.284", "H -3.858 -7.554 7.454", "H -7.708 -9.365 6.284", "H -7.708 -11.405 7.454", "H -7.708 -7.554 7.453", "H -7.708 -5.514 6.283", "H -7.708 -3.705 7.455", "H -7.708 -1.666 6.284", "H -3.858 -1.666 6.284", "H -3.858 -3.705 7.455", "Si -7.759 -5.725 18.478", "Si -5.837 -9.568 19.842", "Si -5.848 -7.637 21.200", "Si -0.076 0.069 22.571", "Si -3.937 -9.546 23.925", "Si -5.863 -1.842 25.310", "Si -5.874 0.102 26.656", "Si -3.947 -3.777 28.030", "Si -7.759 -1.876 18.477", "Si -5.838 -5.714 19.841", "Si -5.848 -3.785 21.204", "Si -3.927 -7.625 22.563", "Si -3.937 -5.696 23.924", "Si -9.714 -9.535 25.285", "Si -9.726 -7.609 26.649", "Si -7.802 -11.428 28.018", "Si -3.909 -5.725 18.478", "Si -9.688 -9.567 19.842", "Si -9.697 -7.636 21.201", "Si -3.927 0.069 22.569", "Si -7.786 -9.548 23.924", "Si -2.017 -1.841 25.304", "Si -5.873 -11.452 26.656", "Si -7.811 -3.763 28.030", "Si -3.910 -1.876 18.477", "Si -1.988 -5.714 19.841", "Si -1.998 -3.784 21.204", "Si -7.775 -7.627 22.562", "Si -7.786 -5.699 23.924", "Si -5.865 -9.537 25.286", "Si -5.877 -7.605 26.641", "Si -3.951 -11.437 28.020", "Si -7.759 -9.577 18.479", "Si -1.988 -1.865 19.840", "Si -1.998 0.059 21.207", "Si -7.776 -3.774 22.568", "Si -7.785 -1.851 23.941", "Si -5.865 -5.684 25.285", "Si -5.875 -3.772 26.670", "Si -3.960 -7.604 28.005", "Si -3.910 -9.577 18.479", "Si -5.838 -1.866 19.840", "Si -5.849 0.060 21.206", "Si -3.926 -3.773 22.567", "Si -3.938 -1.850 23.938", "Si -2.015 -5.691 25.284", "Si -2.026 -3.774 26.657", "Si -7.801 -7.588 28.004", "Si -3.956 -1.822 29.347", "Si -2.050 -5.712 30.781", "Si -2.074 -3.722 32.036", "Si -7.824 -7.682 33.606", "Si -7.852 -5.623 34.767", "Se -5.742 -7.535 36.795", "Si -7.804 -9.488 29.380", "Si -2.048 -1.781 30.716", "Si -5.918 -11.409 32.105", "Si -7.854 -3.728 33.361", "Si -7.886 -1.787 34.658", "Si -5.879 -5.317 35.992", "Si -7.812 -1.818 29.366", "Si -5.902 -5.691 30.765", "Si -5.883 -3.741 32.078", "Si -3.999 -7.563 33.586", "Si -3.804 -5.543 34.899", "Si -9.851 -9.554 36.332", "Si -3.972 -9.506 29.385", "Si -5.875 -1.825 30.704", "Si -9.734 -11.423 32.011", "Si -3.956 -3.695 33.446", "Si -4.023 -1.771 34.808", "Si -1.887 -4.993 36.265", "Si -3.967 -5.709 29.402", "Si -9.738 -9.475 30.727", "Si -9.755 -7.625 32.208", "Si -7.884 -11.426 33.444", "Si -7.837 -9.657 35.012", "Si -2.051 -1.499 36.076", "Si -7.825 -5.686 29.401", "Si -5.894 -9.480 30.766", "Si -5.913 -7.580 32.190", "Si -11.630 -11.398 33.362", "Si -4.037 -9.575 34.861", "Si -6.024 -1.724 36.102", "Si -10.974 -11.440 37.184", "Ti -4.362 -7.327 38.860", "Ti -10.236 -10.013 39.134", "Ti -1.669 -0.223 38.412", "Ti -7.256 -9.127 38.051", "Si -5.071 -9.642 39.655", "Si -9.548 -7.824 38.024", "Si -8.073 -11.404 38.852", "Ti -6.140 -5.659 41.376", "Ti -4.400 -8.326 41.783", "Ti -7.271 -10.171 41.065", "Ti -9.055 -7.456 40.604", "Si -3.574 -6.085 40.883", "Si -6.539 -7.816 40.104", "Si -9.827 -9.669 41.630", "Ti -6.212 -1.615 38.808", "Ti -4.506 -4.209 39.187", "Ti -7.465 -6.116 38.379", "Ti -1.539 -3.295 38.113", "Si -7.042 -3.946 39.722", "Si -3.758 -2.038 38.140", "Si -6.741 -3.660 37.365", "Si -2.380 -5.614 38.750", "Ti -4.234 -11.407 41.391", "Ti -6.311 -2.565 41.785", "Ti -1.532 -4.396 41.003", "Ti -3.285 -1.692 40.701", "Si -5.509 -0.318 40.871", "Si -0.745 -1.986 40.078", "Si -4.054 -3.903 41.652", "Si -5.831 -10.498 36.190", "Si -6.946 -8.018 42.424", "Ti -7.992 -3.973 44.081", "Ti -6.225 -6.655 44.469", "Ti -9.128 -8.466 43.769", "Ti -3.194 -5.789 43.398", "Si -8.760 -6.327 45.084", "Si -5.447 -4.435 43.536", "Si -8.366 -6.108 42.724", "Si -3.980 -8.012 44.311", "Ti -2.131 -2.290 46.764", "Ti -8.054 -4.982 47.141", "Ti -3.257 -6.795 46.448", "Ti -5.031 -4.118 46.060", "Si -2.901 -4.655 47.767", "Si -7.277 -2.755 46.223", "Si -2.489 -4.432 45.434", "Si -5.807 -6.337 47.003", "Ti -3.968 -0.616 49.420", "Ti -2.196 -3.315 49.801", "Ti -5.092 -5.113 49.154", "Ti -6.855 -2.445 48.761", "Si -4.711 -2.968 50.494", "Si -1.410 -1.084 48.909", "Si -4.331 -2.764 48.122", "Si -7.647 -4.667 49.680", "Ti -9.635 -10.484 52.133", "Ti -4.007 -1.614 52.528", "Ti -6.910 -3.435 51.829", "Ti -0.989 -0.756 51.433", "Si -6.541 -1.296 53.156", "Si -7.087 -10.945 51.591", "Si -6.139 -1.072 50.812", "Si -1.759 -2.974 52.371", "Si -4.125 -10.956 53.485", "Si -1.157 -2.252 42.405", "Ti -6.071 -9.750 44.080", "Ti -0.449 -0.886 44.470", "Ti -3.347 -2.700 43.768", "Ti -8.968 -11.565 43.385", "Si -2.988 -0.555 45.094", "Si -3.518 -10.207 43.532", "Si -2.574 -0.346 42.752", "Si -5.900 -2.237 44.317", "Ti -7.910 -8.065 46.760", "Ti -6.130 -10.754 47.146", "Ti -5.184 -1.021 46.451", "Ti -10.805 -9.892 46.056", "Si -8.678 -10.428 47.766", "Si -5.354 -8.530 46.222", "Si -8.265 -10.208 45.430", "Si -7.733 -0.561 47.004", "Ti -9.741 -6.391 49.420", "Ti -7.972 -9.090 49.802", "Ti -10.867 -10.889 49.155", "Ti -4.931 -8.220 48.760", "Si -10.487 -8.742 50.494", "Si -7.184 -6.861 48.907", "Si -10.108 -8.539 48.120", "Si -5.722 -10.440 49.681", "Ti -3.860 -4.710 52.133", "Ti -9.781 -7.388 52.528", "Ti -4.986 -9.209 51.829", "Ti -6.764 -6.531 51.433", "Si -4.616 -7.071 53.156", "Si -9.012 -5.170 51.591", "Si -4.215 -6.845 50.811", "Si -7.533 -8.748 52.371", "Si -6.050 -5.181 53.485"]}, "notes_on_the_results": {"warnings": ["On some of the other sites r²SCAN's Fermi level reaches a band edge, which limits their shifts."]}, "run_times": ["r²SCAN relaxation in our DFT code, 27 runs (243 to 244 atoms): 372 to 1,050 s each on 16 vCPUs (AMD EPYC, Intel Xeon).", "search of the dopant's sites with the learned potential PET-MAD (243 atoms): 1,049 s on 16 vCPUs (AMD EPYC).", "r²SCAN single point in our DFT code, 14 runs (2 to 243 atoms): 3 to 571 s each on 16 vCPUs (AMD EPYC).", "r²SCAN single point in our DFT code, 14 runs (243 to 486 atoms): 267 to 858 s each on 32 vCPUs (AMD EPYC).", "HSE06 single point in our DFT code, 5 runs (243 atoms): 233 to 535 s each on 60 vCPUs (AMD EPYC, Intel Xeon).", "HSE06 single point in our DFT code, 5 runs (243 atoms): 135 to 217 s each on 32 vCPUs (AMD EPYC).", "r²SCAN relaxation in our DFT code, 5 runs (486 atoms): 587 to 1,051 s each on 32 vCPUs (AMD EPYC).", "r²SCAN band edges of a bulk crystal in our DFT code, 2 runs (2 atoms): 5 s each on 16 vCPUs (AMD EPYC).", "HSE06 band edges of a bulk crystal in our DFT code (2 atoms): 7 s on 16 vCPUs (AMD EPYC)."]}